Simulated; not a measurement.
{"formula": "Mn", "space_group": "P6_3/mmc", "property": "magnetic ground state among collinear orders", "method": {"name": "r²SCAN", "program": "dft", "known_error": "On metals of V to Ni other than oxides and halides in our tests, it told rightly whether a magnet has a net moment or is an antiferromagnet in 82 of 96, made strong magnets' net moments 14% too large on average, and gave moments to 13 of 22 that have no magnetic order. Its competing phases and elements may have used any of our builds. Put on one zero, their energies agreed within 0.13 meV per atom in nine of ten, but about one magnetic run in fifty ended in another state."}, "notes": ["The moments are spins alone, and a site's is that within a sphere whose radius is about 0.4 of its atom's shortest bond.", "A label such as Mn1 counts that element's sites, in the structure's order.", "The polarisation is averaged over about 0.1 eV.", "Moments that are too large can reverse the polarisation's sign, as they do in iron.", "In our tests r²SCAN made most magnetic metals' net moments too large, a few by over half. A weak moment can be several times too large, and even a large one may not be real.", "r²SCAN's large moments on Mn made several metals' volumes over 5% too large in our tests."], "caution": "Some of these results are doubtful; see the notes after them.", "values": {"magnetic_order": "ferrimagnetic", "kind_of_order_is_decided_in_this_method": true, "net_moment_μB_per_formula_unit": 0.46, "magnetisation_T": 0.4, "site_moments_μB": {"Mn1": 3.0, "Mn2": 3.89, "Mn3": -2.55}, "spin_polarisation_at_fermi_level_percent": 2, "list_of_orders": [{"order": "the ground state's order (spins opposed in none of the Mn3–Mn3 pairs at 2.37 Å, all of the Mn1–Mn3 pairs at 2.43 Å and all of the Mn2–Mn3 pairs at 2.83 Å)", "energy_meV_per_magnetic_atom": 0}, {"order": "spins opposed in 2/3 of the Mn3–Mn3 pairs at 2.37 Å, half of the Mn1–Mn3 pairs at 2.43 Å and half of the Mn2–Mn3 pairs at 2.83 Å", "energy_meV_per_magnetic_atom": 56}, {"order": "spins opposed in none of the Mn3–Mn3 pairs at 2.37 Å, none of the Mn1–Mn3 pairs at 2.43 Å and all of the Mn2–Mn3 pairs at 2.83 Å", "energy_meV_per_magnetic_atom": 130}]}, "structure": {"cell": {"a": 4.91, "c": 7.75}, "sites": [["Mn", "2a", 0, 0, 0], ["Mn", "4f", "1/3", "2/3", 0.0684], ["Mn", "6h", 0.8277, 0.6554, 0.25]], "relaxed_in": "r²SCAN", "starting_structure": "a calculated one from the Alexandria database"}, "ground_state": {"method": "r²SCAN", "program": "dft", "energy_above_hull_meV_per_atom": 135}, "notes_on_the_results": {"notes": ["By their coarse meshes of k-points, the list's energies can be several meV off.", "Another structure of this formula, in space group Im-3m, lies 135 meV per atom below the crystal.", "Spins are parallel out to 2.37 Å, and opposed in all of the Mn1–Mn3 pairs at 2.43 Å and in none of the Mn3–Mn3 pairs at 2.54 Å.", "This is the lowest state found from 15 collinear starts. The list's distances and energies, per Mn, are from rougher runs with fewer k-points, on the structure relaxed from parallel spins. Some spins of a parallel start turned over by themselves, so there is no relaxed parallel state to compare with. The list leaves out further states, from +134 up."]}}